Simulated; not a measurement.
{"formula": "YRu2As2", "space_group": "I4/mmm", "property": "orbital make-up of the electronic states", "method": {"name": "r²SCAN, with Löwdin's projections of the states", "program": "our DFT code", "known_error": "In our tests on 61 crystals, our DFT code and VASP agreed within 0.05 eV on a centre and 1 point on a share nine times in ten, but another choice of orbitals often changes a share by 10 to 60% of itself, and typically moves a centre by 0.1 eV, or by 0.3 for an early metal's d and 0.7 for a metal's p."}, "notes": ["Our DFT code projects the states on free atoms' orbitals, made orthogonal by Löwdin's method, and our own script averages over energy, so counts and shares are approximate.", "A shell's centre is the mean energy of the middle 80% of its filled states, over all its element's atoms, and its marks are the means around their 10% and 90% points. Its count includes its share of the bonds, so a formally empty shell has one too.", "Energies are from the Fermi level, and states are counted down to −12 eV, or −17 for Y 4d, As 4s and As 4p. A shell may have gaps between its marks, so its centre is a mean and needn't be a level. Weight in a distant band can pull a mark far out, and the centre too.", "Densities of states are of both spins, and are converged to about 5%, except beside narrow peaks and in dips. Those at the Fermi level are averaged over about 0.1 eV, so beside a steep edge they take in its tail.", "The rest of the states lies in shells that aren't named, such as most elements' outer s, or in no orbital, as between the atoms. Most metals' empty p shells aren't projected on, so their neighbours' counts and shares take in part of that weight.", "The d shell of Y is wide enough to take in part of the neighbours' states, so its weight in the filled states and at the Fermi level can be too high."], "values": {"filled_shells": {"Y 4d": {"electrons_per_atom": 2.0, "centre_eV": -3.07, "lower_mark_eV": null, "upper_mark_eV": -0.5}, "Ru 4d": {"electrons_per_atom": 7.5, "centre_eV": -2.92, "lower_mark_eV": -5.7, "upper_mark_eV": -1.0}, "As 4s": {"electrons_per_atom": 1.5, "centre_eV": -12.76, "lower_mark_eV": -13.9, "upper_mark_eV": -8.2}, "As 4p": {"electrons_per_atom": 3.4, "centre_eV": -5.24, "lower_mark_eV": -7.0, "upper_mark_eV": -2.7}}, "states_at_the_fermi_level_per_eV_per_atom": 0.41, "mean_states_per_eV_per_atom_in_ranges_from_the_fermi_level": {"−1.5 to 0 eV": 0.56, "−0.3 to 0 eV": 0.35, "0 to 0.3 eV": 0.35, "0 to 1.5 eV": 0.62}, "shares_at_the_fermi_level_percent": {"Ru 4d": 50, "Y 4d": 25, "As 4p": 14, "As 4s": 2, "the rest": 9}, "states_at_the_fermi_level_per_eV_per_atom_of_its_element": {"Y 4d": 0.5, "Ru 4d": 0.51, "As 4s": 0.024, "As 4p": 0.14}}, "structure": {"cell": {"a": 4.161, "c": 10.081}, "sites": [["Y", "2a", 0, 0, 0], ["Ru", "4d", 0, 0.5, 0.25], ["As", "4e", 0, 0, 0.372]], "relaxed_in": "r²SCAN", "starting_structure": "a calculated one from the Open Quantum Materials Database"}, "ground_state": {"method": "r²SCAN", "program": "our DFT code", "energy_above_hull_meV_per_atom": 75, "magnetic_order": "none"}, "notes_on_the_results": {"notes": ["Part of Y 4d lies far down, among the s bands, which pull its lower mark down to −9.1 eV, so that isn't given as a value.", "Within 1.5 eV of the Fermi level the density of states, per eV and atom and averaged over about 0.1 eV, is highest (1.04) at −1.20 eV. Within 1.5 eV of the Fermi level it is lowest (0.32) at +0.20 eV."]}, "run_times": {"this_property": ["Our DFT code, r²SCAN single point with density of states (5 atoms, 9×9×9 k-mesh, 17×17×17 k-mesh for the density of states): 47 s on 4 vCPUs (Intel Xeon)."]}}